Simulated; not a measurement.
{"formula": "EuMg2Sb2", "space_group": "P-3m1", "property": "relaxed structure and ground state", "method": {"name": "r²SCAN+D3", "program": "dft", "in_general": "The crystal is relaxed with density functional theory in a plane-wave PAW code, using r²SCAN+D3, with spin. That is r²SCAN, a meta-GGA functional, with the D3(BJ) correction for dispersion forces. DFT starts from a learned potential's guess (PET-MAD or PET-OMat) where that lies near the starting structure, and from the starting structure too where the guess goes far. A few collinear magnetic orders are tried wherever a moment survives, and the relaxation keeps the starting symmetry unless such an order lowers it. All this is at 0 K, for perfectly ordered crystals, without zero-point energy, spin–orbit coupling or a Hubbard U. D3 adds an attraction between pairs of atoms, whose strength goes by their elements and their numbers of neighbours. It is used with Becke–Johnson damping and without its three-body term. D4 has one, but its pair terms differ too, since they depend on charges and have other fitted numbers. In the binding between layers, chains or molecules, that difference outweighed the triples in about half of 38 crystals that we compared. For some elements the pairs' strength can change abruptly with the number of neighbours, which put steps of up to 75 meV per atom in the energies of their measured crystals as we scaled the cells. Such steps turned up with Cr, Mn, Fe, Co, Ni, Ge, Mo, Tc, Ru, Pd, In, Sn, W, Re, Tl and Pb, though seldom with some of them.", "caveats": ["r²SCAN can make the volume of a compound of divalent Eu 5% too small. It also binds trivalent Eu too weakly, by about 0.6 eV for each Eu atom beyond its usual error, in our test against measurement."]}, "notes": ["r²SCAN can make the volume of a compound of divalent Eu 5% too small. It also binds trivalent Eu too weakly, by about 0.6 eV for each Eu atom beyond its usual error, in our test against measurement."], "caution": "Some of these results are doubtful; see the notes after them.", "structure": {"cell": {"a": 4.672, "c": 7.641}, "sites": [["Eu", "1a", 0, 0, 0], ["Mg", "2d", "1/3", "2/3", 0.3697], ["Sb", "2d", "1/3", "2/3", 0.7483]], "relaxed_in": "r²SCAN+D3", "starting_structure": "a measured one from the Crystallography Open Database", "before_relaxation": {"space_group": "P-3m1", "cell": {"a": 4.695, "c": 7.724}, "sites": [["Eu", "1a", 0, 0, 0], ["Mg", "2d", "1/3", "2/3", 0.3692], ["Sb", "2d", "1/3", "2/3", 0.7471]]}}, "values": {"volume_Å3_per_atom": 28.88, "density_g_per_cm3": 5.11, "formation_energy_eV_per_atom": -0.919, "band_gap_eV": 0.14, "least_direct_gap_eV": 0.27, "magnetic_order": "antiferromagnetic", "net_spin_moment_μB_per_formula_unit": 0.0, "largest_atomic_spin_moment_μB": 6.92}, "measured": ["Measured at an unlisted temperature: a = 4.695 Å and c = 7.724 Å (Zeitschrift für Naturforschung B 57, 1270, 2002; COD 7222675). The relaxed volume is 2.0% smaller. In the measured cell, the relaxed fractional coordinates put every atom within 0.01 Å of its measured place."], "notes_on_the_results": {"notes": ["Relaxed EuMg₂Sb₂: space group P-3m1, 5 atoms in the primitive cell, 28.88 Å³ per atom, 5.11 g/cm³", "Neighbours: Eu has 6 Sb at 3.31 Å and 6 Mg at 3.91 Å. Mg has 4 Sb (3 at 2.84 and 1 at 2.89 Å), 3 Mg at 3.35 Å and 3 Eu at 3.91 Å. Sb has 4 Mg (3 at 2.84 and 1 at 2.89 Å) and 3 Eu at 3.31 Å.", "Formation energy: −0.919 eV per atom, from distorted bcc Eu (space group Cmme, antiferromagnetic in r²SCAN+D3), hcp Mg (space group P6_3/mmc) and rhombohedral Sb (space group R-3m).", "Magnetism: undecided, since the lowest states are too close to rank with confidence. One has a net moment of 7.0 μB per formula unit, and the results here are for another, which is antiferromagnetic, with no net moment. Spins are parallel out to 4.67 Å, and opposed in all of the Eu–Eu pairs at 7.64 Å and in none at 8.09 Å. The spins form alternating (001) layers, 7.6 Å apart. The moments within atomic spheres, whose radii are about 0.4 of each atom's shortest bond and so grow with it, are Eu ±6.92 μB.", "This is the lowest state found from four collinear starts. On the structure relaxed from parallel spins, rougher runs with fewer k-points give the states these energies in meV per Eu, by the share of Eu–Eu pairs that are opposed: this order (none at 4.67 Å and all at 7.64 Å), −0.3; parallel, 0; 2/3 at 4.67 Å and none at 7.64 Å, +6.3; 2/3 at 4.67 Å and all at 7.64 Å, +7.0. With the full k-points, and relaxed only where that promised a gain, this state lies 0.5 meV per Eu below parallel spins. Relaxing this order promised next to no gain, so its structure is the one to which the parallel start relaxed.", "Band gap (r²SCAN+D3): 0.14 eV, indirect. The least direct gap is 0.27 eV. That is in the zone of the magnetic cell, which is twice as large as the crystal's primitive cell and folds its bands. But r²SCAN puts europium's filled 4f states too high, so the real gap may be much wider."], "on_the_method": {"caveats": ["The least direct gap is 0.27 eV. That is in the zone of the magnetic cell, which is twice as large as the crystal's primitive cell and folds its bands. But r²SCAN puts europium's filled 4f states too high, so the real gap may be much wider."]}}, "run_times": {"this_calculation": ["r²SCAN+D3 single point, 5 runs (spin-polarised): from 5 s (5 atoms, 75 k-points) to 15 s (5 atoms, 864 k-points) on 4 vCPUs (AMD EPYC), summing to 48 s.", "r²SCAN+D3 single point, 3 runs (10 atoms, spin-polarised): from 6 s (144 k-points, light settings) to 16 s (432 k-points) on 16 vCPUs, summing to 30 s.", "r²SCAN+D3 relaxation (5 atoms, 144 k-points, spin-polarised, 5 steps): 11 s on 4 vCPUs (AMD EPYC).", "r²SCAN+D3 relaxation (5 atoms, 320 k-points, spin-polarised, 3 steps): 7 s on 16 vCPUs (Intel Xeon).", "r²SCAN+D3 single point with band energies, 2 runs (10 atoms, 432 k-points, spin-polarised): 8 s (bands at 11 k-points) and 12 s (bands at 69 k-points) on 16 vCPUs (AMD EPYC).", "s-dftd3, D3 dispersion energies at several volumes (5 atoms): 1 s on 4 vCPUs (AMD EPYC).", "Together these used 19 vCPU-minutes."]}}